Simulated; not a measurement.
{"material": "amorphous SiO₂/largely crystalline HfO₂ with an oxide layer of 50% Ca and 50% Mg", "family": "dipole layers between amorphous silica and largely crystalline hafnia", "design": {"dopant": "Mg", "codopant": "Ca", "share": 50}, "added_cations_1e14_per_cm2": {"Ca": 3.63, "Mg": 3.63}, "method": "Learned potentials made this structure. NEP89 quenched the two films, and PET-MAD relaxed them, and then, with every mass set to 25 u, melted the middle of the stack at 5000 K, held it at 3200 K for 4.5 ps, cooled it to 1400 K in 9 ps and then to 100 K, and relaxed it. r²SCAN at 500 eV (PAW, Γ point, dipole correction) then relaxed it for up to 12 steps, towards 0.12 eV/Å. Atoms tagged 0 stayed where the potentials put them, and those tagged 2 moved as one body. The undoped stacks' and crystalline oxides' values were calculated beforehand in the DFT code, with the same PAW files. A threshold shift is the vacuum step of a blank, which is the same stack with a layer of HfO₂, less this stack's.", "check_against_measurements": "This method missed its check: for six elements, differences between mean shifts were 0.32 V off, where 0.25 was allowed and predicting no change gives 0.44. That supports a large change's direction, and not its size. The other quantities are unchecked. No measured shift was compared for Ca.", "limits": "There is no silicon channel, gate metal or fixed charge, and the layer was put at the interface by hand. The potentials have no explicit long-range electrostatics. PET-MAD's energies favour large dipoles more than r²SCAN's do, so it probably exaggerates differences between layers. The slab's free faces can set its gap. The melt's height is fixed by an assumed volume for each oxide, which the added thickness mostly repeats.", "note": "This is one small glass. Its step scatters from glass to glass by 0.6 to 1.2 V, depending on the layer, so only the mean of many is a prediction. A state's shares are as the DFT code divides it among the atoms, and another division would give other shares.", "zero_of_the_shifts": "The blank only adds HfO₂ to HfO₂, which should shift nothing, yet its vacuum step lies 0.26 ± 0.05 V from that of the stack with no layer, for an unknown cause. So the zero of these shifts is unsure by about that much, and those from the blank were mostly more negative than the measured ones.", "threshold_shift_of_all_cells_V": {"mean": -0.598, "standard_error": 0.076, "cells": 128, "mean_from_the_stack_with_no_layer": -0.333}, "r2SCAN": {"vacuum_step_hafnia_less_silica_eV": -0.622, "slab_gap_eV": 4.127, "highest_filled_state_shares": {"Si": 0.0, "O": 0.96, "Hf": 0.04, "Mg": 0.0, "Ca": 0.0}, "lowest_empty_state_shares": {"Si": 0.0, "O": 0.41, "Hf": 0.59, "Mg": 0.0, "Ca": 0.0}, "threshold_shift_V": -1.156, "largest_force_left_eV_per_angstrom": 0.044, "dopants": {"Ca": {"effective_coordination_number": 4.98, "oxygen_bond_angstrom": 2.363, "share_of_its_oxygens_on_Si": 0.62, "share_of_its_oxygens_on_Hf": 0.57}, "Mg": {"effective_coordination_number": 4.0, "oxygen_bond_angstrom": 1.992, "share_of_its_oxygens_on_Si": 0.57, "share_of_its_oxygens_on_Hf": 0.43}}, "Si_O_Si_bridges": 40, "oxygens_on_one_Si": 15, "O_O_bonds": 0}, "structure_from_the_learned_potentials": {"cell_angstrom": [10.5, 10.5, 28.0], "elements": "Si O O Si O O O O O O O O O O Si O O O O Si O Si O Si O O O Si O O Si O Si Si O O O O O Si O O Si Si Si Si Si O O O O O O Si Si O O O Si Si Si Si O O O O O O Si Si O O O O O Hf O O Hf Hf O O O Hf Hf O Hf O Hf O O Hf O O O O O O O O O O Hf Hf O Hf O Hf Hf Hf O O Hf O O O O O O O O Hf O O O O O O Hf O O Hf O Hf Hf O Hf O Hf Hf Hf O O O O Mg O O Ca Mg Ca Mg Ca O O O Ca Mg O O", "tags": "0110000011001011011111110101001001100110111010111110011011000011000001101222211212122212221112222212212111211111211122111211212112221111222121221111111111111111", "positions_angstrom": [[5.218, 5.362, 7.804], [2.56, 6.965, 13.345], [8.355, 3.829, 9.175], [4.324, 3.213, 5.915], [1.137, 1.319, 5.73], [6.629, 0.207, 5.933], [0.399, 10.289, 7.885], [4.559, 6.758, 7.245], [0.408, 4.529, 9.376], [4.422, 1.189, 12.4], [2.836, 3.386, 5.273], [2.194, 7.564, 6.46], [2.79, 7.108, 10.627], [7.838, 1.337, 8.05], [1.096, 3.06, 9.06], [8.948, 6.345, 9.84], [4.456, 1.588, 6.043], [9.122, 8.9, 9.682], [5.568, 7.543, 10.581], [1.323, 3.066, 15.042], [5.28, 5.275, 9.4], [6.093, 0.762, 9.267], [4.964, 7.756, 14.867], [7.371, 4.528, 12.848], [0.028, 6.51, 5.312], [8.604, 3.507, 12.362], [10.154, 7.907, 7.466], [9.102, 7.688, 10.826], [5.563, 3.87, 5.038], [4.366, 4.037, 7.337], [2.706, 6.135, 11.949], [4.326, 9.26, 6.092], [7.028, 4.199, 5.74], [9.421, 5.069, 8.963], [10.229, 7.518, 11.887], [3.38, 8.829, 8.457], [7.637, 2.713, 5.949], [5.737, 2.153, 9.817], [6.132, 3.589, 13.239], [1.472, 2.885, 6.009], [6.518, 9.989, 10.125], [7.795, 8.275, 11.735], [6.36, 8.804, 11.209], [0.607, 7.782, 6.142], [2.694, 8.569, 9.936], [0.201, 0.11, 6.263], [8.76, 1.877, 12.158], [6.842, 5.395, 11.525], [7.803, 0.963, 13.115], [8.02, 5.595, 13.87], [3.324, 9.678, 10.962], [1.792, 2.91, 7.601], [9.182, 0.542, 5.952], [5.506, 5.949, 10.86], [8.708, 2.258, 9.22], [9.522, 5.233, 7.362], [10.321, 1.569, 12.307], [5.529, 9.362, 12.479], [10.381, 8.952, 8.698], [7.81, 1.194, 6.448], [5.103, 0.162, 6.485], [3.623, 8.076, 7.031], [10.272, 2.085, 8.934], [8.299, 1.556, 10.595], [5.194, 0.178, 8.092], [0.514, 9.245, 5.428], [6.644, 5.122, 7.035], [0.252, 3.848, 5.536], [9.777, 5.136, 5.774], [4.064, 10.135, 12.354], [4.224, 5.429, 11.757], [8.309, 4.967, 5.053], [2.138, 5.381, 17.782], [5.449, 8.447, 21.137], [5.45, 5.728, 20.952], [1.952, 6.982, 22.534], [1.951, 5.729, 20.952], [5.923, 10.273, 17.664], [7.904, 9.787, 17.518], [5.447, 1.727, 22.526], [7.25, 8.822, 19.245], [3.697, 0.434, 22.89], [3.713, 9.569, 19.376], [7.198, 9.564, 21.423], [0.199, 4.32, 21.44], [1.946, 3.202, 21.144], [3.083, 8.096, 14.936], [7.196, 2.874, 22.96], [8.946, 1.727, 22.528], [8.949, 3.205, 21.147], [1.022, 7.026, 15.801], [2.459, 3.119, 18.093], [9.867, 10.335, 17.533], [7.198, 8.129, 22.956], [1.942, 0.478, 20.939], [8.953, 5.733, 20.958], [8.946, 0.48, 20.939], [1.951, 8.449, 21.136], [8.941, 7.977, 17.335], [0.196, 2.873, 22.961], [5.447, 0.476, 20.938], [3.86, 1.543, 17.845], [3.699, 4.317, 21.433], [2.652, 10.271, 17.816], [0.296, 3.576, 18.009], [5.379, 5.184, 18.706], [3.7, 8.13, 22.955], [1.997, 6.865, 19.087], [5.766, 1.839, 17.127], [8.441, 6.455, 18.726], [4.025, 6.873, 19.008], [5.546, 3.822, 17.273], [5.45, 6.98, 22.535], [8.77, 5.432, 17.064], [10.01, 9.3, 14.604], [3.737, 4.099, 19.359], [7.196, 0.432, 22.895], [3.702, 5.685, 22.907], [1.347, 1.341, 18.208], [5.543, 1.126, 15.347], [6.332, 6.82, 17.817], [3.7, 9.565, 21.419], [7.242, 4.835, 19.353], [7.364, 9.236, 15.611], [7.2, 5.686, 22.913], [3.169, 9.684, 13.639], [8.95, 8.451, 21.145], [1.426, 8.613, 18.268], [9.977, 1.821, 17.383], [5.449, 3.201, 21.141], [0.207, 5.686, 22.916], [1.946, 1.727, 22.527], [10.488, 6.322, 18.854], [5.244, 8.499, 18.634], [0.268, 5.338, 16.904], [0.442, 4.438, 15.056], [0.201, 9.567, 21.421], [0.194, 0.432, 22.896], [8.952, 6.984, 22.541], [0.147, 8.747, 16.393], [7.198, 4.319, 21.438], [2.487, 3.224, 16.145], [3.697, 2.874, 22.956], [0.204, 8.13, 22.954], [7.906, 1.509, 17.405], [5.96, 1.73, 13.568], [1.584, 5.002, 12.05], [3.996, 8.881, 16.892], [4.231, 3.036, 11.141], [1.101, 3.094, 11.992], [0.038, 6.14, 13.516], [8.265, 9.712, 13.915], [1.049, 0.345, 13.871], [1.914, 2.542, 13.666], [0.205, 1.913, 15.558], [1.864, 9.794, 15.919], [7.004, 6.694, 15.561], [5.453, 9.629, 15.655], [2.061, 2.718, 10.286], [1.122, 8.717, 9.688]]}, "structure_after_r2SCAN": {"cell_angstrom": [10.5, 10.5, 28.0], "elements": "Si O O Si O O O O O O O O O O Si O O O O Si O Si O Si O O O Si O O Si O Si Si O O O O O Si O O Si Si Si Si Si O O O O O O Si Si O O O Si Si Si Si O O O O O O Si Si O O O O O Hf O O Hf Hf O O O Hf Hf O Hf O Hf O O Hf O O O O O O O O O O Hf Hf O Hf O Hf Hf Hf O O Hf O O O O O O O O Hf O O O O O O Hf O O Hf O Hf Hf O Hf O Hf Hf Hf O O O O Mg O O Ca Mg Ca Mg Ca O O O Ca Mg O O", "tags": "0110000011001011011111110101001001100110111010111110011011000011000001101222211212122212221112222212212111211111211122111211212112221111222121221111111111111111", "positions_angstrom": [[5.218, 5.362, 7.804], [2.512, 6.907, 13.2], [8.332, 3.806, 9.16], [4.324, 3.213, 5.915], [1.137, 1.319, 5.73], [6.629, 0.207, 5.933], [0.399, 10.289, 7.885], [4.559, 6.758, 7.245], [0.384, 4.497, 9.382], [4.477, 1.083, 12.357], [2.836, 3.386, 5.273], [2.194, 7.564, 6.46], [2.802, 7.006, 10.502], [7.838, 1.337, 8.05], [1.078, 3.032, 9.047], [8.902, 6.324, 9.797], [4.456, 1.588, 6.043], [9.119, 8.879, 9.676], [5.655, 7.461, 10.589], [1.34, 2.853, 14.884], [5.308, 5.247, 9.383], [6.038, 0.732, 9.317], [4.967, 7.513, 14.711], [7.47, 4.402, 12.781], [0.028, 6.51, 5.312], [8.699, 3.368, 12.301], [10.154, 7.907, 7.466], [9.124, 7.64, 10.79], [5.563, 3.87, 5.038], [4.366, 4.037, 7.337], [2.718, 6.05, 11.843], [4.326, 9.26, 6.092], [7.028, 4.199, 5.74], [9.402, 5.037, 8.955], [10.285, 7.427, 11.795], [3.38, 8.829, 8.457], [7.637, 2.713, 5.949], [5.661, 2.115, 9.871], [6.235, 3.481, 13.219], [1.472, 2.885, 6.009], [6.495, 9.934, 10.123], [7.854, 8.262, 11.748], [6.399, 8.744, 11.206], [0.607, 7.782, 6.142], [2.694, 8.514, 9.916], [0.201, 0.11, 6.263], [8.793, 1.728, 12.09], [6.894, 5.264, 11.476], [7.852, 0.81, 13.045], [8.156, 5.495, 13.745], [3.35, 9.571, 10.974], [1.792, 2.91, 7.601], [9.182, 0.542, 5.952], [5.563, 5.864, 10.852], [8.689, 2.236, 9.197], [9.522, 5.233, 7.362], [10.343, 1.375, 12.166], [5.577, 9.272, 12.488], [10.381, 8.952, 8.698], [7.81, 1.194, 6.448], [5.103, 0.162, 6.485], [3.623, 8.076, 7.031], [10.251, 2.072, 8.907], [8.259, 1.491, 10.541], [5.194, 0.178, 8.092], [0.514, 9.245, 5.428], [6.644, 5.122, 7.035], [0.252, 3.848, 5.536], [9.777, 5.136, 5.774], [4.11, 10.038, 12.35], [4.261, 5.383, 11.734], [8.309, 4.967, 5.053], [2.166, 5.117, 17.66], [5.502, 8.121, 20.913], [5.503, 5.402, 20.729], [2.005, 6.657, 22.311], [2.004, 5.403, 20.729], [5.92, 9.999, 17.449], [7.905, 9.56, 17.323], [5.5, 1.401, 22.302], [7.276, 8.601, 19.055], [3.75, 0.108, 22.667], [3.735, 9.276, 19.175], [7.251, 9.239, 21.199], [0.252, 3.994, 21.217], [1.999, 2.876, 20.92], [3.102, 7.909, 14.853], [7.249, 2.549, 22.736], [8.999, 1.401, 22.305], [9.002, 2.88, 20.924], [1.09, 6.8, 15.688], [2.467, 2.866, 17.95], [9.861, 10.122, 17.264], [7.251, 7.803, 22.733], [1.995, 0.153, 20.716], [9.006, 5.408, 20.735], [8.999, 0.154, 20.716], [2.004, 8.123, 20.913], [8.926, 7.747, 17.125], [0.25, 2.548, 22.738], [5.5, 0.15, 20.715], [3.855, 1.288, 17.698], [3.752, 3.991, 21.209], [2.638, 10.041, 17.67], [0.305, 3.342, 17.879], [5.416, 4.931, 18.492], [3.753, 7.805, 22.732], [2.029, 6.646, 18.924], [5.769, 1.593, 16.995], [8.474, 6.183, 18.522], [4.054, 6.604, 18.812], [5.568, 3.572, 17.064], [5.503, 6.655, 22.312], [8.825, 5.195, 16.862], [10.051, 9.005, 14.41], [3.808, 3.81, 19.155], [7.249, 0.107, 22.672], [3.755, 5.36, 22.684], [1.321, 1.099, 18.04], [5.556, 0.926, 15.21], [6.376, 6.579, 17.628], [3.753, 9.24, 21.195], [7.283, 4.555, 19.127], [7.375, 9.029, 15.404], [7.253, 5.36, 22.689], [3.248, 9.571, 13.635], [9.003, 8.126, 20.921], [1.394, 8.408, 18.132], [9.967, 1.604, 17.22], [5.502, 2.876, 20.918], [0.26, 5.361, 22.692], [1.999, 1.401, 22.304], [10.519, 6.128, 18.653], [5.275, 8.239, 18.437], [0.327, 5.091, 16.749], [0.492, 4.244, 14.876], [0.254, 9.242, 21.197], [0.247, 0.107, 22.672], [9.005, 6.658, 22.317], [0.147, 8.512, 16.237], [7.252, 3.994, 21.214], [2.485, 2.982, 16.006], [3.75, 2.549, 22.733], [0.257, 7.804, 22.731], [7.894, 1.275, 17.286], [6.038, 1.613, 13.495], [1.635, 4.885, 11.951], [3.982, 8.64, 16.722], [4.135, 2.966, 11.232], [1.028, 2.994, 11.926], [0.111, 6.079, 13.456], [8.306, 9.475, 13.722], [1.061, 0.125, 13.729], [1.94, 2.346, 13.504], [0.199, 1.721, 15.387], [1.845, 9.591, 15.785], [7.05, 6.539, 15.4], [5.464, 9.424, 15.45], [2.038, 2.646, 10.255], [1.123, 8.721, 9.691]]}, "run_times": ["melt and quench of 2 cells with the learned potential PET-MAD, 64 runs (160 atoms): 2,110 to 10,808 s each on 4 vCPUs (AMD EPYC, Intel Xeon).", "r²SCAN relaxation, 128 runs (160 atoms): 82 to 822 s each on 16 vCPUs (AMD EPYC, Intel Xeon).", "HSE06 single point, 4 runs (160 atoms): 378 to 899 s each on 16 vCPUs (AMD EPYC, Intel Xeon)."]}